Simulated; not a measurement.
{"formula": "YbTl", "space_group": "Pm-3m", "property": "orbital make-up of the electronic states", "method": {"name": "r²SCAN, with Löwdin's projections of the states", "program": "our DFT code", "known_error": "In our tests on 61 crystals, our DFT code and VASP agreed within 0.05 eV on a centre and 1 point on a share nine times in ten, but another choice of orbitals often changes a share by 10 to 60% of itself, and typically moves a centre by 0.1 eV, or by 0.3 for an early metal's d and 0.7 for a metal's p."}, "notes": ["Our DFT code projects the states on free atoms' orbitals, made orthogonal by Löwdin's method, and our own script averages over energy, so counts and shares are approximate.", "A shell's centre is the mean energy of the middle 80% of its filled states, over all its element's atoms, and its marks are the means around their 10% and 90% points. Its count includes its share of the bonds, so a formally empty shell has one too.", "Energies are from the Fermi level, and states are counted down to −12 eV, or −17 for Yb 5d, Tl 6s and Tl 6p. A shell may have gaps between its marks, so its centre is a mean and needn't be a level. Weight in a distant band can pull a mark far out, and the centre too.", "Densities of states are of both spins, and are converged to about 5%, except beside narrow peaks and in dips. Those at the Fermi level are averaged over about 0.1 eV, so beside a steep edge they take in its tail.", "The rest of the states lies in shells that aren't named, such as most elements' outer s, or in no orbital, as between the atoms. Most metals' empty p shells aren't projected on, so their neighbours' counts and shares take in part of that weight.", "The d shell of Yb is wide enough to take in part of the neighbours' states, so its weight in the filled states and at the Fermi level can be too high.", "These states are calculated without spin–orbit coupling, which would split Tl 6p and Yb 4f.", "The remaining notes are on the crystal's structure and ground state.", "r²SCAN binds trivalent Yb too weakly, by about 0.6 eV for each Yb atom beyond its usual error, and divalent YbCl₂ by 0.4, in our tests against measurement. It also puts Yb's filled 4f levels too high, which narrows the gap of a compound of divalent Yb or closes it."], "caution": "The crystal's structure or ground state is in some doubt; see the notes after the results.", "structure": {"cell": {"a": 3.8}, "sites": [["Yb", "1a", 0, 0, 0], ["Tl", "1b", 0.5, 0.5, 0.5]], "relaxed_in": "r²SCAN", "starting_structure": "a measured one from the Crystallography Open Database"}, "values": {"filled_shells": {"Yb 5d": {"electrons_per_atom": 1.6, "centre_eV": -3.34, "lower_mark_eV": -8.0, "upper_mark_eV": -0.4}, "Yb 4f": {"electrons_per_atom": 13.8, "centre_eV": -0.38, "lower_mark_eV": -0.5, "upper_mark_eV": -0.3}, "Tl 6s": {"electrons_per_atom": 1.2, "centre_eV": -6.88, "lower_mark_eV": -8.2, "upper_mark_eV": -3.9}, "Tl 6p": {"electrons_per_atom": 2.0, "centre_eV": -1.8, "lower_mark_eV": -5.2, "upper_mark_eV": -0.4}}, "states_at_the_fermi_level_per_eV_per_atom": 0.71, "mean_states_per_eV_per_atom_in_ranges_from_the_fermi_level": {"−1.5 to 0 eV": 5.06, "−0.3 to 0 eV": 1.91, "0 to 0.3 eV": 0.57, "0 to 1.5 eV": 0.56}, "shares_at_the_fermi_level_percent": {"Yb 4f": 40, "Tl 6p": 28, "Yb 5d": 27, "Tl 6s": 3, "the rest": 3}, "states_at_the_fermi_level_per_eV_per_atom_of_its_element": {"Yb 5d": 0.39, "Yb 4f": 0.56, "Tl 6s": 0.037, "Tl 6p": 0.4}}, "ground_state": {"method": "r²SCAN", "program": "our DFT code", "energy_above_hull_meV_per_atom": 0, "magnetic_order": "none"}, "notes_on_the_results": {"notes": ["Within 1.5 eV of the Fermi level the density of states, per eV and atom and averaged over about 0.1 eV, is highest (30.74) at −0.40 eV. It stays above half of that from −0.47 to −0.28 eV. Within 1.5 eV of the Fermi level it is lowest (0.51) at +0.55 eV.", "The remaining notes are on the crystal's structure and ground state.", "Spin–orbit coupling takes the ground state's density of states at the Fermi level from 0.71 to 1.44 per eV per atom. So large a change may come from a sharp peak, and is then unreliable."]}, "run_times": {"this_property": ["Our DFT code, r²SCAN single point with density of states (2 atoms, 9×9×9 k-mesh, 17×17×17 k-mesh for the density of states): 6 s on 4 vCPUs (AMD EPYC)."]}}